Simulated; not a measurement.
{"formula": "CdInPSe", "space_group": "R3m", "property": "surface energy and band edges", "of": {"face": "(0 1 -1 8)", "terminations": ["CdInPSe, with CdInPSe at 2.13 Å beneath it as cut", "CdInPSe, with CdInPSe at 2.13 Å beneath it as cut"]}, "method": {"name": "r²SCAN+rVV10 on a slab, with HSE06 for the band edges that are marked so", "program": "dft", "known_error": "In our tests on ten faces, ionisation energies were on average 0.4 eV off in HSE06 and 0.8 in r²SCAN, and up to 1.1 and 1.7 too low (MgO), and seven faces' affinities 0.3 and 0.4 eV off on average, and up to 0.9 and 1.2; the surface energy is untested."}, "notes": ["The cut breaks 2.0 Cd–P (2.53 Å), 2.0 Cd–Se (2.65 Å), 2.0 In–P (2.55 Å) and 2.0 In–Se (2.64 Å) bonds per nm², for the two new faces together.", "The slab's two sides end in the same planes, but their atoms may lie differently, so its energy and stress are their means, and any pair of numbers has one for each.", "The slab is bare and stoichiometric. A learned potential (PET-OMat) chose its cut and starting positions, from which r²SCAN+rVV10 relaxed it, with its middle held. A reconstruction may have been missed."], "caution": "The crystal's structure or ground state is in some doubt; see the notes after the results.", "values": {"mean_surface_energy_J_per_m2": 0.65, "ionisation_energy_eV": [5.63, 5.74], "electron_affinity_eV": [4.67, 4.78], "ionisation_energy_hse06_eV": [5.85, 5.97], "electron_affinity_hse06_eV": [4.48, 4.61], "mean_tensile_surface_stress_averaged_over_directions_N_per_m": 0.3, "outer_atoms_move_out_from_slab_middle_A": [{"In": -0.64, "Se": 0.28, "P": 0.12, "Cd": -0.33}, {"In": -0.4, "Se": 0.21, "P": 0.26, "Cd": -0.61}]}, "structure": {"cell": {"a": 4.211, "c": 20.953}, "sites": [["Cd", "3a", 0, 0, 0], ["In", "3a", 0, 0, 0.4903], ["P", "3a", 0, 0, 0.1207], ["Se", "3a", 0, 0, 0.6165]], "relaxed_in": "r²SCAN+rVV10", "starting_structure": "a calculated one, made by putting other elements into a structure from the Materials Project or the Crystallography Open Database and relaxing it with the learned potential PET-OMat", "slab": {"atoms": 40, "thickness_A": 21.3, "surface_cell": {"a": 4.21, "b": 11.97, "gamma": 90.0}}}, "ground_state": {"method": "r²SCAN+rVV10", "program": "dft", "energy_above_hull_meV_per_atom": 18, "magnetic_order": "none"}, "notes_on_the_results": {"notes": ["The remaining notes are on the crystal's structure and ground state.", "At its size, the gap in r²SCAN+rVV10 is typically 20 to 40% too narrow, by our tests, and can be under half the real one."]}, "run_times": {"this_property": ["The learned potential PET-OMat, first guess at the structure, which DFT may not use (4 atoms): 7 s on 4 vCPUs (AMD EPYC).", "The learned potential PET-OMat, screening and relaxations of candidate slabs, 3 runs (at most 128 atoms): from 29 s (1 face) to 2.7 min (12 faces) on 16 vCPUs (AMD EPYC), summing to 4.2 min.", "r²SCAN+rVV10 relaxation in a fixed cell, 7 runs (cell with vacuum): from 28 s (16 atoms, 18 k-points, 5 steps) to 82 s (24 atoms, 45 k-points, 4 steps) on 16 vCPUs (AMD EPYC), summing to 6.2 min.", "r²SCAN+rVV10 single point, 14 runs: from 20 s (28 atoms, 9 k-points, cell with vacuum) to 4.6 min (48 atoms, 56 k-points, cell with vacuum) on 16 vCPUs (AMD EPYC), summing to 17 min.", "r²SCAN+rVV10 single point, 6 runs: from 12 s (4 atoms, 256 k-points) to 90 s (4 atoms, 1,976 k-points) on 4 vCPUs (AMD EPYC), summing to 3.3 min.", "r²SCAN+rVV10 single point with band energies, 2 runs (40 atoms, cell with vacuum): 85 s (21 k-points, bands at 21 k-points) and 94 s (16 k-points, bands at 20 k-points) on 16 vCPUs (AMD EPYC).", "r²SCAN+rVV10 single point with band energies (4 atoms, 196 k-points, bands at 1 k-point): 8 s on 4 vCPUs (AMD EPYC).", "HSE06 single point with band energies (4 atoms, 196 k-points, bands at 1 k-point): 30 s on 16 vCPUs (AMD EPYC).", "HSE06 single point, 3 runs (cell with vacuum): from 8.9 min (16 atoms, 15 k-points) to 13 min (28 atoms, 8 k-points) on 16 vCPUs (AMD EPYC), summing to 33 min.", "Together these used 17 vCPU-hours.", "These runs were for 4 cuts of its faces together."]}}